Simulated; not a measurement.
{"fragment": "Ru(CH3C(CH2)CC(CH2)CH3)", "formula": "RuC7H10", "face": "Ru(10-11)", "about": "Part of a network of reactions for the thermal atomic layer deposition of Ru on itself. The slab was cut from the crystal at rev-vdW-DF2's lattice (a = 2.711, c = 4.276 Å), and is 6.5 Å thick, with its lowest 50% of atoms held. In rev-vdW-DF2 its surface energy is 10% above that of the lowest face that was tried, (0001). In rev-vdW-DF2's tests of this slab with Cl, CO and an adatom, a finer k-mesh than the energies' moved an energy of adsorption by up to 0.02 eV (1.0%), a wider cell (where the site was the same) by 0.008 eV (0.4%), and more held layers by 0.09 eV (4.8%), where the percentages are of those energies' mean size.", "method": "Plane-wave PAW DFT. rev-vdW-DF2 made the structures and vibrations, from starts that learned potentials proposed, and r²SCAN+rVV10, optB88-vdW and RPBE are single points on those structures. optB88-vdW is close kin to rev-vdW-DF2, so their agreement shows little, and RPBE has no dispersion, so it binds large fragments too weakly. A star marks what is adsorbed. Each fragment is alone in its cell on a clean face, where a film that grows is crowded and rough. Energies are electronic, with no zero-point energy unless they say so. The slab is Ru56, with its lowest 28 atoms held, in a cell of 0.93 nm² by 25 Å, with a dipole correction. Its k-mesh is 2×2 shifted for structures and 3×3 for energies, which are extrapolated from a Gaussian smearing of 0.2 eV. Each energy had a search for lower electronic states. rev-vdW-DF2's also tested for a magnet, and the other methods have spin only where it found one. Free molecules and solids were relaxed in rev-vdW-DF2 too, in cells and meshes of their own, and each method has one cutoff for them and the slab. Atoms count as bonded within 1.22 times the sum of their covalent radii plus 0.1 Å, and hollows of different stacking aren't told apart. Wavenumbers are with the slab held still, so by the reduced mass the stretch of a bond to one of its atoms is too low, by up to about half where that atom is much the lighter.", "search": "The learned potential PET-MAD relaxed 112 starts, which were made by docking it at random sites. It then tried 96 changes to the lowest. Another learned potential relaxed 144 more starts. DFT relaxed 5 of the proposed structures.", "known_errors": ["Against 9 binding energies of H, O and small molecules on Ru, Rh and Ir, derived from measurements, the mean absolute error was 0.33 eV (29% of the mean size) in rev-vdW-DF2, 0.49 (43%) in r²SCAN+rVV10, 0.33 (29%) in optB88-vdW and 0.29 (25%) in RPBE. In rev-vdW-DF2, all of them were too strong. RPBE's error is mostly that of NH₃ and two alkanes, which it binds too weakly or not at all. In rev-vdW-DF2, 7 differences between them of over 0.2 eV (0.61 on average) were 25% off, and 100% had the right sign. So rev-vdW-DF2 missed our pass mark (0.2 eV and 25%, with differences under 50% off and 85% right in sign). Trends between faces are barely tested. No measured case had a halogen, a precursor or a large ligand, or was on Mo or a compound.", "In all 26 whole reactions that were checked against tabulated enthalpies (of metal halides, carbonyls and RuO₄), all four methods put the way from the gaseous precursor to the film too far uphill, by a mean 1.6 to 1.9 eV a molecule (47% to 57% of the mean size). Their spread doesn't show this error, and how it's shared among the steps is unknown.", "A random 75 early fragments were searched again, about three times as hard and from another seed. In rev-vdW-DF2 that found a state over 0.1 eV lower (3% of a mean formation energy) in 6 of them, by at most 0.8 eV. The larger ones among them had had about 50 to 65 starts on PET-MAD, where later ones have 112."], "first_starts_that_became_something_else_on_PET-MAD": {"Ru(CH3CCH2)2C*": 3, "RuH(CH3C(CH)CC(CH2)CH3)*": 2}, "formation_energy_eV": {"reaction": "Ru(solid) + 7 CH4(g) → Ru(CH3C(CH2)CC(CH2)CH3)* + 9 H2(g)", "rev-vdW-DF2": 5.06, "r²SCAN+rVV10": 5.52, "optB88-vdW": 5.2, "RPBE": 7.96, "range": "2.90 eV, 49% of their mean size (0.46 eV without RPBE)", "signs": "agree"}, "in_rev-vdW-DF2": {"bonded": "Ru to 4 Ru; C to 1 Ru (×3); C to 3 Ru; C to 2 Ru; H to 1 Ru", "bonds_to_the_slab_Å": {"Ru1–Ru(s)": [2.42, 2.48, 2.53, 2.6], "C2–Ru(s)": [2.13], "C5–Ru(s)": [2.21], "C10–Ru(s)": [2.08, 2.37, 2.38], "C11–Ru(s)": [2.18], "C12–Ru(s)": [2.21, 2.4], "H13–Ru(s)": [2.0]}, "own_bonds_Å": {"Ru1–C2": 2.41, "Ru1–H3": 1.98, "C2–H3": 1.16, "C2–C5": 1.5, "C5–C6": 1.52, "C5–C10": 1.46, "C10–C11": 1.45, "C11–C12": 1.46, "C12–H13": 1.15, "C11–C15": 1.51}, "bader_charge_e": -0.77, "bader_charges_e": {"Ru1": 0.05, "C2": -0.22, "C5": -0.07, "C6": 0.02, "C10": -0.3, "C11": -0.08, "C12": -0.25, "C15": 0.02}, "work_function_eV": {"clean": 5.2, "with_it": 4.05}, "d_band_centre_of_the_bonded_atoms_when_clean_eV": -1.38, "largest_move_of_a_slab_atom_Å": 0.17, "wavenumbers_cm-1": "100 113 125 138 142 166 188 193 201 259 274 300 332 353 376 441 463 525 554 591 606 614 783 842 935 951 971 976 984 1023 1041 1106 1134 1194 1214 1313 1328 1337 1346 1361 1401 1407 1419 1444 2363 2450 2884 2909 2941 2953 2964 2967 2987 2998", "poses_and_their_eV_above_it_on_the_structures_mesh": [["Ru to 4 Ru; C to 1 Ru (×3); C to 3 Ru; C to 2 Ru; H to 1 Ru", 0.0], ["Ru to 5 Ru; C to 1 Ru; C to 2 Ru (×2); C to 3 Ru; H to 1 Ru", 0.1], ["Ru to 4 Ru; C to 2 Ru (×2); H to 1 Ru; C to 1 Ru", 0.19], ["Ru to 4 Ru; C to 1 Ru (×3); C to 3 Ru; C to 2 Ru; H to 1 Ru", 0.24], ["Ru to 4 Ru; C to 1 Ru (×2); C to 2 Ru", 0.33]], "structure_Å": "Ru1 0.00 0.00 1.50; C2 -2.19 -0.79 2.11; H3 -1.44 -0.27 2.82; H4 -2.40 -1.75 2.61; C5 -3.41 0.06 1.93; C6 -4.58 -0.34 2.81; H7 -4.41 -0.02 3.86; H8 -5.54 0.07 2.47; H9 -4.68 -1.44 2.80; C10 -3.10 1.43 1.53; C11 -3.75 2.66 1.94; C12 -3.04 3.92 1.69; H13 -1.93 3.89 1.96; H14 -3.50 4.80 2.16; C15 -4.96 2.74 2.84; H16 -5.34 3.78 2.87; H17 -4.70 2.45 3.87; H18 -5.79 2.10 2.51; Ru(s) 0.95 1.49 -0.23; Ru(s) 0.96 -1.36 -0.25; Ru(s) -1.60 1.48 0.08; Ru(s) -1.62 -1.38 0.14; Ru(s) -3.88 0.03 -0.22; Ru(s) -3.93 2.79 -0.23; Ru(s) -1.63 4.17 0.00"}, "run_times": ["a search for a fragment's poses with the learned potential PET-MAD (74 atoms): 703 s on 16 vCPUs (Intel Xeon).", "relaxations with a learned potential, and not DFT (74 atoms): 28 s on one shared H100.", "rev-vdW-DF2 relaxation of a slab, 6 runs (56 to 74 atoms): 27 to 363 s each on 16 vCPUs (AMD EPYC, Intel Xeon).", "rev-vdW-DF2 single point on a slab, with a search for lower electronic states, 4 runs (56 to 74 atoms): 19 to 797 s each on 16 vCPUs (AMD EPYC, Intel Xeon).", "r²SCAN+rVV10 single point on a slab, with a search for lower electronic states, 2 runs (56 to 74 atoms): 107 to 188 s each on 16 vCPUs (AMD EPYC).", "optB88-vdW single point on a slab, with a search for lower electronic states, 2 runs (56 to 74 atoms): 68 to 118 s each on 16 vCPUs (Intel Xeon).", "RPBE single point on a slab, with a search for lower electronic states, 2 runs (56 to 74 atoms): 29 to 78 s each on 16 vCPUs (AMD EPYC, Intel Xeon).", "rev-vdW-DF2 force constants of an adsorbate by finite differences in the DFT code, 3 runs (74 atoms): 471 to 1,035 s each on 16 vCPUs (AMD EPYC, Intel Xeon)."]}